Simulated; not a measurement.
{"material": "amorphous Si₇₉Ti₂₁ oxide", "nominal_atomic_percent": {"O": 66.67, "Si": 26.33, "Ti": 7.0}, "how_its_cells_were_made": "The learned potential PET-MAD-S 1.6 cooled 6 melts of about 100 atoms (starting temperature 4000 to 4500 K) at 87 to 98 K/ps, with its pressure corrected to DFT's, to 45% of their starting temperature, and then to 300 K in a few ps. VASP, in r²SCAN+rVV10 without spin, then relaxed each glass's atoms and volume at 0 K. Springs kept the hot anions from pairing. So fast a quench leaves more disorder than a real glass has, and the composition may really crystallise or unmix.", "cell": "Number 3 of 6. One cell's values scatter about the glass's.", "atoms_in_the_cell": {"O": 66, "Si": 26, "Ti": 7}, "structure": {"method": "A learned potential's quench, last relaxed in r²SCAN+rVV10 by our DFT code.", "cubic_cell_side_angstrom": 11.283, "positions_angstrom": {"O": [[2.41, 8.02, 2.33], [1.94, 0.74, 10.49], [6.9, 9.72, 10.28], [9.48, 5.85, 10.64], [0.64, 3.08, 7.41], [6.8, 1.65, 5.08], [10.56, 9.75, 5.57], [8.74, 0.28, 6.15], [0.06, 0.87, 6.15], [4.81, 3.29, 4.99], [7.64, 6.03, 6.76], [9.1, 2.53, 2.22], [8.02, 3.58, 11.09], [5.55, 6.89, 2.3], [2.36, 2.17, 5.55], [0.55, 7.61, 9.17], [3.04, 5.18, 9.84], [9.48, 5.8, 4.85], [1.16, 3.52, 9.93], [2.76, 9.97, 8.91], [10.54, 3.72, 0.48], [7.18, 7.35, 9.06], [0.2, 9.94, 2.56], [9.92, 7.79, 3.18], [2.1, 0.94, 7.81], [1.9, 0.55, 1.75], [10.88, 1.47, 9.22], [10.19, 10.59, 8.07], [4.01, 9.74, 6.57], [2.56, 4.25, 4.02], [7.6, 5.29, 1.83], [6.44, 10.34, 5.65], [0.37, 2.89, 2.72], [11.07, 8.0, 0.84], [11.22, 10.5, 10.56], [5.01, 8.39, 4.52], [4.92, 3.15, 10.13], [1.82, 9.62, 4.49], [4.2, 0.8, 9.31], [3.55, 1.99, 3.14], [5.92, 8.01, 6.92], [9.08, 9.65, 1.61], [1.8, 9.79, 0.62], [7.31, 7.53, 0.39], [4.33, 1.31, 0.7], [7.28, 4.28, 4.82], [9.23, 8.49, 10.1], [3.09, 7.75, 10.69], [0.23, 5.72, 3.1], [11.01, 1.11, 0.83], [3.85, 10.69, 2.64], [0.35, 7.41, 5.12], [7.18, 6.94, 4.34], [6.34, 2.92, 2.77], [8.08, 11.12, 3.67], [5.62, 5.58, 0.02], [8.82, 0.22, 10.22], [1.39, 9.13, 6.9], [7.2, 11.23, 1.17], [2.27, 4.22, 1.05], [3.17, 7.57, 7.92], [1.05, 6.09, 11.02], [5.51, 5.61, 8.27], [6.46, 1.12, 10.38], [9.96, 3.85, 9.15], [6.8, 9.08, 2.78]], "Si": [[10.22, 11.03, 6.5], [10.26, 0.0, 9.54], [7.63, 8.28, 10.28], [0.97, 0.05, 0.34], [5.37, 9.15, 5.91], [2.69, 0.28, 9.15], [2.86, 9.13, 7.53], [10.4, 8.89, 2.09], [4.94, 1.57, 10.51], [6.12, 7.82, 3.49], [7.38, 11.18, 10.84], [0.7, 8.97, 5.46], [6.54, 6.33, 1.13], [10.6, 2.47, 1.55], [7.89, 5.75, 5.17], [3.33, 2.89, 4.46], [6.31, 3.04, 4.41], [0.01, 2.97, 8.91], [9.44, 4.23, 10.65], [6.55, 6.76, 7.71], [3.49, 0.86, 2.01], [7.49, 0.19, 5.14], [1.8, 4.65, 10.87], [7.78, 10.27, 2.34], [10.63, 6.66, 4.09], [1.29, 1.76, 6.69]], "Ti": [[1.37, 4.38, 2.7], [1.8, 8.0, 0.7], [2.15, 9.87, 2.74], [10.54, 7.31, 10.43], [4.91, 4.89, 9.83], [2.26, 6.96, 9.35], [7.67, 3.48, 1.65]]}}, "density": {"method": "The volume that VASP's r²SCAN+rVV10 gave after the learned potential's quench.", "known_error": "It was 4% from the measured density (root mean square) in 45 oxide glasses and dense films.", "g_per_cm3": 2.45}, "thermal_conductivity": {"method": "Calculated by the harmonic theory of Allen and Feldman, in r²SCAN+rVV10 without spin, by our plane-wave PAW DFT code. That relaxed the cell's atoms again at its volume, to 0.003 eV/Å, and found its force constants by perturbation theory, at 500 eV and Γ. They were interpolated to 4×4×4 wavevectors, with the long-ranged forces of the Born charges. A mode's diffusivity sums its couplings to the others by the heat flux, and we gave that sum's delta function a Gaussian's standard deviation of 1.4 meV, which is four spacings of the lower half of the modes. The modes have Bose–Einstein statistics, and the structure is frozen at every temperature. Anharmonicity, the long free paths of sound waves, any electrons' heat and a film's interfaces are left out.", "known_error": "It usually reads low, and it failed its check on films. For about 55 bulk oxide glasses at room temperature, it gave a median 0.8 of the measured value, and 0.65 to 1.1 for eight in ten. About a quarter of those were measured as diffusivities, which we multiplied by our own heat capacities. For 19 oxide and nitride films the median was 0.8 too, but that range was 0.5 to 1.6, and it predicted the changes between one laboratory's films no better than assuming none. In–Zn and In–Ga–Zn oxides read 0.45 to 0.75, and no oxide of Hf or Zr could be checked. Other temperatures are nearly unchecked, and the cold values can be much lower still, as Si₃N₄'s was at 100 K.", "at_300_k_w_per_m_k": 0.944, "along_x_y_and_z_at_300_k_w_per_m_k": [0.843, 0.987, 1.0], "by_temperature_w_per_m_k": {"100 K": 0.475, "150 K": 0.661, "200 K": 0.787, "250 K": 0.877, "300 K": 0.944, "400 K": 1.04, "500 K": 1.09, "600 K": 1.13}}, "dielectric_response": {"method": "Perturbation theory in r²SCAN+rVV10 by our DFT code, on a shifted 2×2×2 mesh, with the ions' part from the harmonic modes at Γ. One soft mode can dominate that part in a cell.", "known_error": "These weren't themselves checked against measurements. In 356 oxide cells both constants were a median 2% above those of a method in VASP, whose static constant erred by about 25% against measured oxides. That one was 1.6 to 1.8 times too high for five of nine films with much La or Zr, and only 0.4 to 0.6 of the four highest measured constants, those of Nb₂O₅, SrTa₂O₆, LaLuO₃ and a bismuth borate.", "electronic_dielectric_constant": 2.5, "static_dielectric_constant": 4.92, "mean_born_charges_e": {"O": -1.74, "Si": 3.44, "Ti": 3.61}}, "run_times": ["r²SCAN+rVV10 relaxation, perturbation theory with a field and Allen–Feldman sums in our DFT code (99 atoms): 452 s on 16 vCPUs (AMD EPYC)."]}